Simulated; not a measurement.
{"formula": "SrZrSi3O9", "space_group": "P-6c2", "property": "band gap", "method": {"name": "HSE06, without phonons or spin–orbit coupling, but for the values that name the coupling", "program": "dft"}, "values": {"band_gap_eV": 6.52, "gap_type": "indirect", "valence_top_at": "K", "conduction_bottom_at": "Γ", "least_direct_gap_eV": 6.7, "least_direct_gap_at": "Γ", "band_gap_with_spin_orbit_eV": 6.52}, "structure": {"cell": {"a": 6.632, "c": 10.071}, "sites": [["Sr", "2a", 0, 0, 0], ["Zr", "2c", "1/3", "2/3", 0], ["Si", "6k", 0.4323, 0.0531, 0.25], ["O", "6k", 0.4202, 0.2929, 0.25], ["O", "12l", 0.0866, 0.3917, 0.1162]], "relaxed_in": "r²SCAN", "starting_structure": "a guess, made by putting other elements into a known structure and scaling its cell"}, "ground_state": {"method": "r²SCAN", "program": "dft", "energy_above_hull_meV_per_atom": 10, "band_gap_eV": 5.36, "magnetic_order": "none"}, "notes_on_the_results": {"notes": ["Spin–orbit coupling doesn't change the gap in r²SCAN on this structure, and so is taken not to change HSE06's."], "on_the_method": {"known_error": "In our tests on 19 crystals other than halides to which it gave over 6 eV, HSE06 missed the measured gap, mostly an edge of absorption, by 0.65 eV on average, and was usually too narrow."}}, "run_times": {"this_property": ["HSE06 single point with band energies (28 atoms, 18 k-points, bands at 3 k-points): 43 s on 16 vCPUs (AMD EPYC).", "r²SCAN+SOC single point with band energies (28 atoms, 48 k-points, with a search for the band edges over many further k-points): 63 s on 16 vCPUs (AMD EPYC).", "Together these used 28 vCPU-minutes.", "Of these, the runs added for a study of the band edges with spin–orbit coupling (methods run: r²SCAN+SOC) used 17 vCPU-minutes.", "A calculation may also rest on runs that weren't added for it."]}}